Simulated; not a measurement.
{"formula": "GdAu", "space_group": "Pm-3m", "property": "optical response and colour of a metal", "method": {"name": "r²SCAN", "program": "dft", "known_error": "In our tests on 21 metals, its reflectance near 633 nm missed the measured one by 4 percentage points in the median, but by 19 to 28 in copper, TiN and AuAl₂, and in an earlier test by 38 in VN."}, "notes": ["The spectrum is that of independent particles, without local fields or spin–orbit coupling. The free electrons' damping isn't calculated, but taken as 0.1 eV. The transitions between bands are smeared by 0.1 eV, and their lifetimes, which would smooth peaks and dips, are left out.", "A reflectance is a flat surface's at normal incidence, and the colour is that of its mirror reflection in daylight. They and ε are means over polarisations. The film is free-standing and has that mean ε, and the sunlight is AM1.5G. The sphere is far smaller than the wavelength, and a value for a range is a mean over photon energy. The dip is the lowest clear local minimum from 390 to 750 nm, and its place is only rough.", "The lowest plasmon is taken as the first energy at which ε₁ rises through zero with an ε₂ under 2, or under 5 if that zero is sharp. The strongest peak of energy loss can lie far higher. Over 8 eV ε₁ often grazes zero, so the plasmon can be many eV wide, and another zero could have counted. Its energy hasn't been tested against measurement.", "The remaining notes are on the crystal's structure and ground state.", "A real form can lie above another if it is made at high pressure or temperature. DFT can also misrank two forms, as r²SCAN puts rutile above anatase, and hcp Co above bcc.", "r²SCAN can choose the wrong magnetic order in a metal."], "caution": "The crystal's structure or ground state is in some doubt; see the notes after the results.", "structure": {"cell": {"a": 3.62}, "sites": [["Gd", "1a", 0, 0, 0], ["Au", "1b", 0.5, 0.5, 0.5]], "relaxed_in": "r²SCAN", "starting_structure": "a measured one from the Crystallography Open Database"}, "values": {"unscreened_plasma_energy_of_free_electrons_eV": 5.0, "polarisation_of_plasmon_and_onset": "in the direction in which the crystal conducts best", "lowest_plasmon_eV": 11.63, "interband_onset_eV": null, "reflectance_percent": {"450 nm": 32, "550 nm": 55, "633 nm": 53, "650 nm": 55}, "permittivity_at_633_nm": {"ε1": -4.2, "ε2": 10}, "dip_in_reflectance": {"wavelength_nm": 410, "reflectance_percent": 25}, "interband_ε2": {"0.5 eV": 27, "0.75 eV": 41, "1 eV": 42, "1.25 eV": 23, "1.5 eV": 15, "2 eV": 9.9, "3 eV": 4.9, "5 eV": 8.7}, "plasmonic_quality_−ε1/ε2_at_633_nm": 0.42, "colour_CIELAB": {"L*": 77, "a*": -9, "b*": 21, "C*": 23}, "sunlight_absorbed_by_an_opaque_piece_percent": 40, "daylight_through_a_10_nm_film_percent": 42, "width_of_hyperbolic_range_eV": null, "absorption_of_a_small_sphere_in_water_um2_per_um3": {"400 to 700 nm": 30, "700 to 1350 nm": 6.1}, "mean_interband_ε2_from_800_to_2500_nm": 31}, "ground_state": {"method": "r²SCAN", "program": "dft", "energy_above_hull_meV_per_atom": 38, "magnetic_order": "antiferromagnetic"}, "notes_on_the_results": {"notes": ["The free electrons' plasma energy is 5.00 eV (5.6 along a, 4.7 along c and 4.7 along b). The plasmon is given for light polarised in the direction in which the crystal conducts best. That polarisation's ε₁ first rises through zero at 2.67 eV, but with an ε₂ of 4.9 that is too damped to count as a plasmon. With such a loss a zero counts only if its width is under a fifth of its energy, and this one's width is 0.97 eV. The lowest zero that is sharp, or has little loss, is the plasmon at 11.63 eV.", "Up to 8 eV, the mean ε₂ of the transitions between bands has local peaks of 47 at 0.9 eV and 9.1 at 4.1 eV. For light polarised in the direction in which the crystal conducts best, the ε₂ of the transitions between bands is already over 1 at 0.3 eV, the lowest energy that is looked at, so no onset is given. A clear window, in which it stays under 1 just above the plasmon, is looked for only where the plasmon lies under 5 eV.", "At 633 nm, depending on the polarisation, the reflectance runs from 50 to 54%, a contrast of 4 points.", "Between 0.5 and 5 eV, a small sphere of it in water absorbs with its most prominent peak at 2.54 eV, where its cross-section for each volume is 45 μm² per μm³ and ε is −1.4 + 5.1i for the polarisation that absorbs most. The sphere's plasmon needs ε₁ near −3.5 and a small ε₂.", "From 5.55 eV to 5.86 eV, ε₁ is negative for one polarisation and positive for another, and that is the widest of several such stretches. But to count as hyperbolic it has to be larger in size than ε₂ in both, and no such range is 0.05 eV wide. Within that stretch it comes nearest at 5.74 eV, where ε is −0.90 + 8.1i along a and 0.86 + 7.6i along b.", "r²SCAN puts the filled d bands of Au too high, so any transitions from them begin too low, in a true metal by some tenths of an eV. These are the figures of the magnetic order that is given, and can change much with that order. The plasma energy and colour can be far off if the moments are false. Its magnetic order, with its orbitals, has less symmetry than the structure, and so adds to any difference between polarisations. Domains, or warmth, would average that part out. r²SCAN misplaces the f levels of Gd, so the transitions from or to them are unreliable.", "The order of its spins splits polarisations that the structure makes alike, so its contrast between polarisations and any hyperbolic range may owe something to that order, and aren't given as values.", "The remaining notes are on the crystal's structure and ground state.", "The crystal lies 38 meV per atom above another structure of this formula, one built by analogy with a form of TbAu, in space group Cmcm.", "In its magnetic order, a distortion strains the crystal by up to 0.9%, which is averaged out in the structure that is given."]}, "run_times": {"this_property": ["r²SCAN single point with independent-particle optics (4 atoms, 2,106 k-points, 1,053-point k-mesh for the optics, 91 bands, k·p interpolation between the k-points, spin-polarised): 1.8 min on 4 vCPUs (AMD EPYC)."]}}